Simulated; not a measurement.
{"formula": "MoRh5In4", "space_group": "P4/mmm", "property": "Bader charges", "method": {"name": "r²SCAN, with Bader's analysis of the density", "program": "our DFT code", "known_error": "In our tests on over 100 crystals, our DFT code's and VASP's mean charges of an element differed by 0.01 e in the median, and by about 0.3 e at most, in perchlorates, where our DFT code's match a calculation with all the electrons."}, "notes": ["A Bader charge is not an oxidation state: in a salt it's usually smaller, and in an alloy it also counts how the atoms share the space.", "Our own script averages the atoms' charges, and gives any maximum of the density on a bond between two like atoms of a non-metal or metalloid to those atoms.", "Electrons between the atoms, as in an electride, count as an atom's unless the density has a maximum there."], "structure": {"cell": {"a": 2.998, "c": 17.859}, "sites": [["Mo", "1a", 0, 0, 0], ["Rh", "1d", 0.5, 0.5, 0.5], ["Rh", "2h", 0.5, 0.5, 0.0964], ["Rh", "2h", 0.5, 0.5, 0.3003], ["In", "2g", 0, 0, 0.2], ["In", "2g", 0, 0, 0.4002]], "relaxed_in": "r²SCAN", "starting_structure": "a calculated one from the Alexandria database"}, "values": {"mean_charges_e": {"Mo": 0.8, "Rh": -0.68, "In": 0.65}, "mean_basin_volumes_Å3": {"Mo": 14.2, "Rh": 17.4, "In": 14.8}}, "ground_state": {"method": "r²SCAN", "program": "our DFT code", "energy_above_hull_meV_per_atom": 66, "magnetic_order": "none"}, "run_times": {"this_property": ["Our DFT code, r²SCAN single point with Bader charges (10 atoms, 576 k-points): 43 s on 4 vCPUs (Intel Xeon)."]}}